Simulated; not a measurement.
{"step": "O–H → H on another O, sought towards the channel's middle, in a cell of charge +1", "site": "one of the stack's own O atoms", "place": "3.0 Å into the amorphous Al₂O₃ from interface 1, amorphous InGaZn₄O₇ under amorphous Al₂O₃", "stack": "amorphous Al₂O₃ on amorphous InGaZn₄O₇", "series": ["a proton's hop in amorphous Al₂O₃, towards the channel's middle, in a stack of amorphous Al₂O₃ on amorphous InGaZn₄O₇, by its depth at interface 1, amorphous InGaZn₄O₇ under amorphous Al₂O₃"], "model": "The clean cell has 273 atoms and is 11.0 × 11.0 Å in the plane. It repeats 14 Å of amorphous InGaZn₄O₇ and 11 Å of amorphous Al₂O₃, with no vacuum. The periodic stack has 14 Å of amorphous InGaZn₄O₇ and 11 Å of amorphous Al₂O₃, with two abrupt interfaces and no hydrogen. Both glasses were melted and quenched together, with walls to keep their cations from mixing, on the learned potential NEP89, and then annealed on the learned potential PET-MAD, while a restraint kept the layers from polarising along the normal. This one was chosen from 10 that r²SCAN relaxed, by their energies, gaps, built-in fields and odd coordinations. r²SCAN aged it by keeping whichever of 490 local disturbances lowered it, and relaxed its atoms and its period at a fixed area. The disorder of so small a cell leaves a built-in field of about 0.6 V/nm in the amorphous Al₂O₃, in r²SCAN. It is one model of many possible local structures.", "method": "Plane-wave PAW DFT in our DFT code, with waves that fade out about a cutoff of 510 eV and end at 561, the one k-point (¼, ¼, ¼) and 0.01 eV of Gaussian smearing. A model of springs sketched routes for this step, with its possible partners and the sides from which they meet. A learned potential followed those, and proposed 2 routes. The meta-GGA r²SCAN took a single point at each one's top, and relaxed the ends of each, with all atoms free in a fixed lattice. It ran a climbing-image nudged elastic band of five inner images on 1 of them. The screened hybrid HSE06 then relaxed that route's ends and band again. The values in the double range-separated hybrid HISS are single points on HSE06's structures. A charge's periodic images are removed by this study's own solution of Komsa and Pasquarello's model for layered dielectrics. A band edge is the bulk's in the same functional, lined up by the potential in its layer. Every functional's start, top and end were solved with a search for lower electronic states. This is one step at one site of one model, and another mechanism can be lower. The energies have no vibrations, tunnelling or temperature.", "known_errors": "Against 10 measured activation energies of H₂'s reaction with dangling bonds and of the H's loss, with zero-point terms, HSE06 was 0.35 eV off on average (16% of their size). That missed our marks, but beat predicting no change between like cases. The others' mean misses were: HISS 0.36 eV (17%), r²SCAN 0.39 eV (18%). At the Si and Ge of a channel, its barriers counted from H₂ in the gas were on average 0.33 eV too low (21%), and its energies to free an H atom 0.48 eV too high (18%). Some of the measured barriers count from H₂ dissolved in the oxide, which could move that first error by 0.1 eV (6%) either way. Those are all in Si, SiGe, SiC or SiO₂, and no other material's, passivant's or step's energy was checked. In 162 cases drawn at random, a wider search from another seed found a top over 0.1 eV lower in r²SCAN for 11, by up to 1.05 eV (65% of its barrier). In 124 cases, VASP's r²SCAN barrier on the same structures differed by 0.01 eV on average (0.9%).", "notes": ["In HSE06 and r²SCAN the top is that of the reactants' approach, and O234–H274 breaks between later images, so no rates are given."], "conventions": "The reaction energy is the end's less the start's. Each is this route's own local minimum, with the reactants or the products side by side, and their lowest form can lie well under it. Atoms keep their numbers in the clean stack, but for added ones and the site's own H, which follow those, and z runs across the layers. Each near atom is given in one periodic image, so a bond may cross the cell's edge. An IAO charge is an atom's charge in our DFT code's intrinsic atomic orbitals. This thin cell's gap is wider than the bulk's, so it can hold a carrier on atoms that it would leave in a thick layer.", "bonds_in_HSE06": {"broken": ["Al149–O257", "O234–H274"], "formed": ["O101–H274"]}, "barrier_eV": {"HSE06": 0.25, "HISS": 0.18, "r²SCAN": 0.32}, "reverse_barrier_eV": {"HSE06": 1.6, "HISS": 1.67, "r²SCAN": 1.62}, "reaction_energy_eV": {"HSE06": -1.35, "HISS": -1.49, "r²SCAN": -1.31}, "agreement_of_the_functionals": {"spread_of_the_barrier": "0.14 eV, or 56% of HSE06's barrier", "all_give_the_reaction_energy_one_sign": true}, "paths": {"HSE06": {"distance_along_it_angstrom": [0.0, 1.67, 2.86, 4.13, 5.23, 6.54, 7.79], "uncorrected_energy_eV": [0.0, 0.3, 0.18, 0.16, -0.11, -0.99, -1.31], "lengths_angstrom": {"O101–H274": [3.0, 2.73, 2.15, 1.63, 0.98, 0.96, 0.99], "Al149–O257": [2.16, 2.17, 2.19, 2.87, 2.82, 2.83, 2.69], "O234–H274": [0.98, 0.98, 0.97, 1.01, 1.82, 2.26, 2.54]}}, "r²SCAN": {"distance_along_it_angstrom": [0.0, 0.9, 1.83, 3.21, 4.28, 5.79, 7.3], "uncorrected_energy_eV": [0.0, 0.11, 0.37, 0.29, 0.06, -0.77, -1.27], "lengths_angstrom": {"O101–H274": [3.0, 2.9, 2.72, 1.85, 1.03, 0.98, 0.99], "Al149–O257": [2.16, 2.17, 2.17, 2.18, 2.13, 2.33, 2.69], "O234–H274": [0.98, 0.98, 0.98, 0.99, 1.51, 2.26, 2.54]}}}, "hydrogen's_vibrations_in_r²SCAN": {"moving_atoms_with_all_others_held": ["H274"], "harmonic_modes_per_cm": {"start": [789, 1000, 3373], "top": [761, 994, 3431], "end": [990, 1211, 3021]}, "note": "The top's unstable mode needs atoms that are held here, so it isn't among these, and the top's zero-point term keeps a mode too many.", "zero_point_energy_to_add_eV": {"barrier": {"H": 0.001, "D": 0.001}, "reverse_barrier": {"H": -0.002, "D": -0.002}, "reaction_energy": {"H": 0.004, "D": 0.003}}}, "electrons_in_HSE06": {"gap of amorphous InGaZn₄O₇, eV": 2.47, "start": {"iao_charges": {"H274": 0.42, "O101": -0.9, "O234": -0.71}}, "top": {"iao_charges": {"H274": 0.42, "O101": -0.91, "O234": -0.73}}, "end": {"iao_charges": {"H274": 0.36, "O101": -0.76, "O234": -0.89}}}, "ends_in_HSE06": {"start": [{"atom": "H274", "bonds_angstrom": {"O234": 0.979}}, {"atom": "O101", "bonds_angstrom": {"Al192": 1.802, "Al146": 1.96, "Al144": 1.99}, "bond_angles_degrees": [91.5, 95.9, 147.5]}, {"atom": "O234", "bonds_angstrom": {"H274": 0.979, "Al148": 1.928, "Al192": 1.974, "Al161": 2.021}, "bond_angles_degrees": [86.4, 96.6, 102.2, 111.1, 123.8, 132.1]}], "end": [{"atom": "H274", "bonds_angstrom": {"O101": 0.991}}, {"atom": "O101", "bonds_angstrom": {"H274": 0.991, "Al192": 1.92, "Al146": 2.08, "Al144": 2.227}, "bond_angles_degrees": [90.4, 94.8, 95.8, 104.7, 108.5, 145.5]}, {"atom": "O234", "bonds_angstrom": {"Al148": 1.772, "Al192": 1.815, "Al161": 1.828}, "bond_angles_degrees": [96.7, 127.8, 135.2]}]}, "near_atoms_in_HSE06_angstrom": {"start": {"H274": [-0.03, 0.18, 0.3], "O234": [-0.03, 0.7, -0.53], "Al161": [1.79, 1.38, 0.04], "O262": [2.09, -0.13, 0.81], "O261": [-1.26, -2.0, -1.22], "Al192": [-0.3, -0.69, -1.9], "Al148": [-1.72, 1.59, -0.79], "O218": [0.38, 1.08, 2.29], "O101": [1.39, -1.33, -1.86], "O270": [-1.9, 2.07, 0.89], "Al155": [-1.35, 1.21, 2.32], "O87": [-2.13, 0.36, -1.97], "O257": [2.94, 1.06, -1.22], "Al149": [3.2, -0.9, -0.36], "O216": [2.68, -2.61, 0.12], "O269": [-0.16, -0.75, -3.68], "O94": [0.84, 2.11, -2.81], "Al163": [2.53, 1.52, -2.87], "Al144": [2.58, -2.91, -1.67], "Al146": [1.65, -1.31, -3.81], "O273": [1.14, -4.13, -1.53], "O228": [3.99, -1.67, -1.79], "O245": [2.67, 0.15, -3.93], "O255": [2.37, -2.95, -3.56]}, "top, those over 0.1 Å from the start": {"H274": [0.0, 0.0, 0.0], "O234": [0.04, 0.75, -0.62], "O261": [-1.13, -1.82, -0.87], "Al192": [-0.39, -0.88, -2.16], "Al148": [-1.64, 1.53, -0.84], "O269": [0.0, -0.49, -3.81], "O94": [0.92, 2.34, -2.91]}, "end, those over 0.1 Å from the start": {"H274": [1.95, -0.37, -1.72], "O234": [-0.03, 0.87, -0.72], "Al161": [1.59, 1.29, 0.02], "Al192": [-0.42, -0.51, -1.84], "Al148": [-1.62, 1.65, -0.79], "O101": [1.38, -1.18, -1.83], "O87": [-2.21, 0.42, -1.95], "O257": [2.69, 1.15, -1.33], "Al149": [3.34, -1.12, -0.05], "O216": [2.7, -2.74, 0.22], "O269": [-0.17, -0.64, -3.63], "O94": [0.82, 2.36, -3.07], "Al163": [2.44, 1.68, -2.96], "Al144": [2.67, -2.98, -1.62], "Al146": [1.59, -1.25, -3.9], "O228": [3.97, -1.66, -1.62], "O255": [2.37, -2.83, -3.49]}}, "run_times": ["r²SCAN relaxation in our DFT code (273 atoms): 41 s on 16 vCPUs (AMD EPYC).", "r²SCAN single point with a search for lower states in our DFT code, 4 runs (273 to 274 atoms): 156 to 201 s each on 16 vCPUs (AMD EPYC).", "sketches of the reaction's routes from a model of springs: 6 s on 2 vCPUs (AMD EPYC).", "searches for saddles and their ends with a learned potential, and not DFT (274 atoms): 27 s on one shared H100.", "r²SCAN single point in our DFT code, 2 runs (274 atoms): 70 to 72 s each on 16 vCPUs (AMD EPYC).", "r²SCAN relaxation of a reaction's end in our DFT code, 4 runs (274 atoms): 105 to 146 s each on 16 vCPUs (AMD EPYC, Intel Xeon).", "r²SCAN elastic band in our DFT code (274 atoms): 1,495 s on 16 vCPUs (AMD EPYC).", "r²SCAN relaxation of a reaction's end in our DFT code, 2 runs (274 atoms): 14 to 15 s each on one H100.", "r²SCAN elastic band in our DFT code (274 atoms): 47 s on one H100.", "HSE06 relaxation in our DFT code (273 atoms): 400 s on 16 vCPUs (AMD EPYC).", "HSE06 single point with a search for lower states in our DFT code (273 atoms): 607 s on 32 vCPUs (AMD EPYC).", "HSE06 relaxation of a reaction's end in our DFT code, 2 runs (274 atoms): 17 to 23 s each on one H200.", "HSE06 elastic band in our DFT code (274 atoms): 129 s on one H200.", "HSE06 single point with a search for lower states in our DFT code, 3 runs (274 atoms): 39 to 40 s each on one H100.", "HISS single point with a search for lower states in our DFT code, 2 runs (274 atoms): 56 s each on one H100.", "HISS single point with a search for lower states in our DFT code (273 atoms): 625 s on 32 vCPUs (AMD EPYC).", "HISS single point with a search for lower states in our DFT code (274 atoms): 51 s on one H200.", "r²SCAN displacements of hydrogen in our DFT code, 3 runs (274 atoms): 196 to 206 s each on 16 vCPUs (AMD EPYC)."]}